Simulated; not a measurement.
{"formula": "PdSc2NpO8", "space_group": "Cmmm", "property": "effective masses", "method": {"name": "r²SCAN without spin–orbit coupling or phonons, as the bare bands' conductivity masses, averaged over each edge's carriers at 300 K", "program": "The DFT code and BoltzTraP2 26.3.1", "known_error": "We have no test on magnets or on f bands, whose masses depend strongly on the functional."}, "notes": ["A carrier's mass is the harmonic mean over directions.", "The distance to the next band is the least at one k-point, among the states within 0.1 eV of the edge.", "The moments are held in their order, which a real crystal may have lost at 300 K. Another order, even of nearly the same energy, can halve or double a heavy mass.", "In reality an actinide's 5f bands are much changed by spin–orbit coupling and by correlation, which are left out, so the figures for any edge that is made of them are only a rough guide.", "The remaining notes are on the crystal's structure and ground state.", "A partly filled 5f shell has several states in r²SCAN, and a calculation can end in one that is up to 0.1 eV per atom above the lowest, with another gap and another ranking of the magnetic orders.", "The ground state's moments on neptunium are the spins alone, without the orbital moments that spin–orbit coupling brings. The real moments on neptunium, and their order, may be quite different, or they may vanish.", "r²SCAN puts the filled 5f levels of neptunium too high and the empty ones too low, so the real gap may be much wider than r²SCAN's, as it was by 1.5 to 2 eV in our tests of three dioxides.", "r²SCAN can choose the wrong magnetic order, or give one to a crystal that really has none."], "caution": "Some of these results are doubtful; see the notes after them.", "values": {"electron_mass_mₑ": 1.4, "electron_masses_by_direction_mₑ": {"along c": 0.88, "along a": 1.7, "along b": 2.1}, "electron_density_of_states_mass_mₑ": 1.4, "effective_density_of_conduction_states_at_300_K_per_cm3": 4.2e+19, "distance_to_the_next_conduction_band_of_its_spin_eV": 0.2, "hole_mass_mₑ": 2.2, "hole_masses_by_direction_mₑ": {"along a": 1.2, "along c": 3.1, "along b": 4.9}, "hole_density_of_states_mass_mₑ": 2.4, "effective_density_of_valence_states_at_300_K_per_cm3": 9.2e+19, "distance_to_the_next_valence_band_of_its_spin_eV": 0.17}, "structure": {"cell": {"a": 6.677, "b": 6.937, "c": 6.35}, "sites": [["Pd", "2a", 0, 0, 0], ["Sc", "4l", 0, 0.5, 0.2358], ["Np", "2d", 0, 0, 0.5], ["O", "4g", 0.2975, 0, 0], ["O", "4h", 0.3023, 0, 0.5], ["O", "8n", 0, 0.1892, 0.2438]], "relaxed_in": "r²SCAN", "starting_structure": "a calculated one from the Alexandria database"}, "ground_state": {"method": "r²SCAN", "program": "dft", "energy_above_hull_meV_per_atom": 62, "magnetic_order": "antiferromagnetic"}, "notes_on_the_results": {"notes": ["The gap of these bands, 0.96 eV, is well under HSE06's, 2.19, so their edges may be other states than the real ones, or have other shapes.", "The magnetic cell is twice as large as the crystal's primitive cell. That folds the bands, so the next band can be the same one, brought from another wavevector."]}, "run_times": {"this_property": ["r²SCAN single point with band energies, 5 runs (24 atoms, 128 k-points, spin-polarised): from 62 s (bands at 57 k-points) to 3.0 min (bands at 320 k-points) on 16 vCPUs (Intel Xeon), summing to 11 min.", "BoltzTraP2, band interpolation and Boltzmann transport (24 atoms, 14 bands, 565 irreducible k-points): 7 s on 4 vCPUs (Intel Xeon).", "Together these used 2.8 vCPU-hours."]}}